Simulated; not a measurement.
{"formula": "C6H20FeN14O8", "space_group": "P-1", "property": "magnetic ground state among collinear orders", "method": {"name": "r²SCAN+rVV10", "program": "dft", "known_error": "On insulators without a U in our tests, it told rightly whether a magnet has a net moment or is an antiferromagnet in 124 of 135, missed measured ordered moments by 0.4 μB on average, and gave an order to 9 of 22 that really have none. Its competing phases and elements may have used any of our builds. Put on one zero, their energies agreed within 0.13 meV per atom in nine of ten, but about one magnetic run in fifty ended in another state."}, "notes": ["The moments are spins alone, and a site's is that within a sphere whose radius is about 0.4 of its atom's shortest bond.", "Without a U, the gap in r²SCAN+rVV10 of a compound with moments on an open d shell can be several times too narrow."], "caution": "Some of these results are doubtful; see the notes after them.", "structure": {"cell": {"a": 6.359, "b": 7.405, "c": 10.585, "alpha": 104.14, "beta": 94.81, "gamma": 110.7}, "sites": [["Fe", "1a", 0, 0, 0], ["C", "2i", 0.1253, 0.2874, 0.2896], ["C", "2i", 0.2288, 0.5885, 0.2662], ["C", "2i", 0.27, 0.5668, 0.4966], ["O", "2i", 0.1944, 0.0877, 0.6359], ["O", "2i", 0.2113, 0.1761, 0.899], ["O", "2i", 0.2699, 0.9471, 0.094], ["O", "2i", 0.3643, 0.6394, 0.9662], ["N", "2i", 0.0971, 0.2695, 0.1626], ["N", "2i", 0.1625, 0.4599, 0.1477], ["N", "2i", 0.2087, 0.4872, 0.3593], ["N", "2i", 0.2524, 0.4505, 0.5763], ["N", "2i", 0.3301, 0.5831, 0.6974], ["N", "2i", 0.354, 0.7628, 0.5611], ["N", "2i", 0.3899, 0.7669, 0.6888], ["H", "2i", 0.086, 0.1661, 0.3346], ["H", "2i", 0.2129, 0.1434, 0.8032], ["H", "2i", 0.2087, 0.1969, 0.5964], ["H", "2i", 0.2648, 0.0028, 0.5869], ["H", "2i", 0.2635, 0.5355, 1.0006], ["H", "2i", 0.2902, 0.7506, 0.2894], ["H", "2i", 0.3108, 0.839, 0.0411], ["H", "2i", 0.3382, 0.5889, 0.869], ["H", "2i", 0.3713, 0.2496, 0.9476], ["H", "2i", 0.4025, 0.0426, 0.1622]], "relaxed_in": "r²SCAN+rVV10", "starting_structure": "a measured one from the Crystallography Open Database"}, "values": {"magnetic_order": "ferromagnetic", "kind_of_order_is_decided_in_this_method": false, "net_moment_μB_per_formula_unit": 4.0, "magnetisation_T": 0.1, "site_moments_μB": {"Fe": 3.51}}, "ground_state": {"method": "r²SCAN+rVV10", "program": "dft", "energy_above_hull_meV_per_atom": 207}, "notes_on_the_results": {"notes": ["The lowest orders that were compared lie within 1 meV per magnetic atom of each other, so in this method the crystal would order only below about 10 K, if at all, unless other pairs of spins couple more strongly.", "Its volume ends 6% smaller than in the measured structure from which it began. The calculation leaves out thermal and zero-point expansion.", "The magnetic order is undecided, since the lowest states are too close to rank with confidence. One of them has opposed spins and no net moment, and the values are for another.", "This is the lowest state found from nine collinear starts. With the full k-points, and relaxed only where that promised a gain, the best other state, in which the share of Fe–Fe pairs that are opposed is all at 6.36 Å, none at 7.41 Å and none at 10.59 Å, lies within 0.1 meV per Fe of it.", "Other spin states of Fe were relaxed from the one that is given, of a net 4 μB per Fe, with any net moment held. They kept its symmetry, so another distortion could lower them. The state without spin polarisation lies 477 meV per Fe higher. The state of 2 μB lies 549 meV per Fe higher."]}}